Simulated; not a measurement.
{"material": "HfMo₂ on Si(110)", "family": "metallic compounds on silicon and germanium", "design": {"semiconductor": "Si", "face": "(110)", "contact": "HfMo2"}, "name": "HfMo₂ on Si(110)", "semiconductor": "Si", "semiconductor_face": "(110)", "contact": "HfMo2", "contact_structure": "relaxed from COD 1522747", "contact_space_group": "Fd-3m", "spin": "none, so any magnetic order is left out", "terminating_element": null, "segregated_element": null, "method": "Periodic cells of alternating semiconductor and contact, each with two interfaces and its own orientation of the contact, which takes the strain. The learned potential PET-MAD chose each cell's endings and arrangement. Our DFT code then relaxed all but the semiconductor's middle in r²SCAN (PAW, 480 eV). A barrier joins r²SCAN's Fermi level to the bulk's HSE06 band edges through the electrostatic potential in that middle, with spin–orbit coupling in the valence edge. It and the interface energy are means of the cell's two interfaces. The interface energy is against the bulk semiconductor and the strained contact, whose strain energy is the learned potential's, at the chemical potentials given, and against the pure element for any added atoms. A relaxation has settled once its forces are under 0.12 eV/Å and the next step promises under 0.03 eV, or once they are under 0.35 eV/Å and two steps have gained under 0.03 eV.", "check_against_measurements": {"summary": "This method failed its comparison with measurements on such contacts. Against published barriers of 12 compound contacts on Si and Ge, half of them sputtered nitrides and most with one reading, it was 0.30 eV off (root mean square). The difference between two contacts was 0.36 eV off, which is worse than the 0.26 eV of predicting none, and had the right sign in only 7 of 18 pairs that differ by 0.2 eV or more. Three of the nitrides, including the worst miss, had an amorphous layer at the interface, which the calculation lacks, but it fails without them too. SiGe and interface energies are unchecked. So these values are this method's, and aren't known to be a real contact's.", "properties": {}}, "notes": ["every interface is clean and at 0 K; the search lets the outer 3 to 4 Å of each crystal mix, which for a reactive metal can take up most or all of the contact, as that may be only 11 Å thick", "the search is short and can miss the lowest arrangement, and the barriers have no image lowering or band bending", "the k-mesh is shifted to leave out the zone's centre, so states at a band's very edge aren't sampled; a negative barrier means that the Fermi level lies in the band, and its size is rough", "VASP supplied the band edges' small steps from the k-mesh to the true extrema, and the spin–orbit shift"], "caution": "Some of these results are doubtful; see the notes after them.", "electron_barrier_eV": 0.39, "hole_barrier_eV": 0.73, "hse06_band_gap_eV": 1.12, "interface_energy_J_per_m2": 0.16, "values_are": "means over the cells", "cells_without_a_result": 0, "barrier_standard_error_eV": 0.1, "barrier_standard_error_is": "from these cells' scatter", "chemical_potentials_against_the_elements_eV": {"Si": 0.0, "Hf": -0.25, "Mo": -0.13}, "cells": [{"contact_face": "(100)", "contact_strains_percent": [1.9, -3.9], "area_angstrom2": 83.7, "formula": "Hf28Mo42Si104", "electron_barrier_eV": 0.2, "hole_barrier_eV": 0.92, "interface_energy_J_per_m2": 0.12, "depth_of_the_deepest_atom_whose_bonding_differs_from_the_bulks_angstrom": 3.9, "k_mesh": [6, 2, 1], "largest_force_eV_per_angstrom": 0.047, "relaxation_settled": true, "thickest_mixed_layer_angstrom": 2.1, "contact_atoms": 70, "contact_atoms_over_3.6_angstrom_from_the_semiconductors": 42, "structure_from_the_learned_potential": {"lattice_angstrom": [[0.0, 5.44, 0.0], [-15.386, 0.0, 0.0], [0.188, 2.714, 38.357]], "species": ["Mo", "Mo", "Mo", "Mo", "Mo", "Mo", "Hf", "Hf", "Hf", "Mo", "Mo", "Mo", "Mo", "Mo", "Mo", "Hf", "Hf", "Hf", "Si", "Si", "Si", "Si", "Si", "Si", "Si", "Si", "Hf", "Hf", "Si", "Si", "Si", "Si", "Si", "Si", "Si", "Si", "Si", "Si", "Si", "Si", "Si", "Si", "Si", "Si", "Si", "Si", "Si", "Si", "Si", "Si", "Si", "Si", "Si", "Si", "Si", "Si", "Si", "Si", "Si", "Si", "Si", "Si", "Si", "Si", "Si", "Si", "Si", "Si", "Si", "Si", "Si", "Si", "Si", "Si", "Si", "Si", "Si", "Si", "Si", "Si", "Si", "Si", "Si", "Si", "Si", "Si", "Si", "Si", "Si", "Si", "Si", "Si", "Si", "Si", "Si", "Si", "Si", "Si", "Si", "Si", "Si", "Si", "Si", "Si", "Si", "Si", "Si", "Si", "Si", "Si", "Si", "Si", "Si", "Si", "Si", "Si", "Hf", "Hf", "Si", "Si", "Si", "Si", "Si", "Si", "Si", "Si", "Hf", "Hf", "Hf", "Mo", "Mo", "Mo", "Mo", "Mo", "Mo", "Hf", "Hf", "Hf", "Mo", "Mo", "Mo", "Mo", "Mo", "Mo", "Hf", "Hf", "Hf", "Mo", "Mo", "Mo", "Mo", "Mo", "Mo", "Hf", "Hf", "Hf", "Mo", "Mo", "Mo", "Mo", "Mo", "Mo", "Hf", "Hf", "Hf", "Mo", "Mo", "Mo", "Mo", "Mo", "Mo", "Hf", "Hf", "Hf"], "cartesian_positions_angstrom": [[-9.065, 2.363, -15.416], [-9.07, 5.11, -15.412], [-14.194, 2.34, -15.425], [-14.183, 5.082, -15.415], [-3.95, 5.106, -15.323], [-3.947, 2.381, -15.313], [-6.476, 1.066, -14.432], [-1.389, 0.989, -14.457], [-11.642, 1.046, -14.446], [-7.798, 3.753, -13.542], [-0.083, 3.694, -13.522], [-2.606, 3.708, -13.466], [-10.393, 3.752, -13.496], [-12.908, 3.738, -13.47], [-5.21, 3.771, -13.229], [-9.095, 1.011, -12.597], [-14.196, 0.977, -12.582], [-3.977, 1.045, -12.338], [-6.679, 5.357, -11.954], [-1.3, 5.213, -11.924], [-11.634, 5.301, -11.95], [-6.684, 2.284, -11.822], [-1.287, 2.192, -11.869], [-9.122, 3.565, -11.328], [-14.234, 3.602, -11.286], [-3.457, 3.808, -11.206], [-11.667, 2.502, -11.229], [-5.68, 4.013, -9.926], [-8.109, 5.119, -9.885], [-15.353, 5.283, -9.793], [-5.752, 1.29, -9.63], [-1.735, 1.523, -9.623], [-13.554, 1.357, -9.633], [-9.674, 1.39, -9.646], [-11.613, 5.407, -9.571], [-3.615, 0.171, -9.534], [-7.697, 4.063, -7.731], [-15.359, 4.136, -7.712], [-3.815, 4.129, -7.654], [-13.51, 2.704, -7.698], [-9.578, 2.676, -7.687], [-1.889, 2.801, -7.679], [-5.734, 2.668, -7.634], [-11.538, 4.002, -7.692], [-13.458, 1.36, -5.769], [-9.62, 1.334, -5.765], [-5.774, 1.327, -5.73], [-1.906, 1.388, -5.784], [-11.547, -0.022, -5.786], [-7.697, -0.016, -5.798], [-3.831, 0.03, -5.743], [0.007, 0.021, -5.771], [-11.539, 4.08, -3.846], [-7.693, 4.08, -3.846], [-3.846, 4.08, -3.846], [0.0, 4.08, -3.846], [-9.616, 2.72, -3.846], [-5.77, 2.72, -3.846], [-1.923, 2.72, -3.846], [-13.462, 2.72, -3.846], [-9.616, 1.36, -1.923], [-5.77, 1.36, -1.923], [-1.923, 1.36, -1.923], [-13.462, 1.36, -1.923], [-7.693, 0.0, -1.923], [-3.846, 0.0, -1.923], [0.0, 0.0, -1.923], [-11.539, 0.0, -1.923], [-7.693, 4.08, 0.0], [-3.846, 4.08, 0.0], [0.0, 4.08, 0.0], [-11.539, 4.08, 0.0], [-5.77, 2.72, 0.0], [-1.923, 2.72, 0.0], [-13.462, 2.72, 0.0], [-9.616, 2.72, 0.0], [-5.77, 1.36, 1.923], [-1.923, 1.36, 1.923], [-13.462, 1.36, 1.923], [-9.616, 1.36, 1.923], [-3.846, 0.0, 1.923], [0.0, 0.0, 1.923], [-11.539, 0.0, 1.923], [-7.693, 0.0, 1.923], [-3.846, 4.08, 3.846], [0.0, 4.08, 3.846], [-11.539, 4.08, 3.846], [-7.693, 4.08, 3.846], [-1.923, 2.72, 3.846], [-13.462, 2.72, 3.846], [-9.616, 2.72, 3.846], [-5.77, 2.72, 3.846], [-1.92, 1.322, 5.726], [-13.458, 1.328, 5.763], [-9.62, 1.353, 5.765], [-5.785, 1.384, 5.783], [0.005, -0.019, 5.798], [-11.533, -0.028, 5.786], [-7.701, 0.018, 5.771], [-3.864, 0.024, 5.746], [-5.802, 2.793, 7.679], [-1.956, 2.668, 7.627], [-11.542, 3.984, 7.686], [-13.5, 2.657, 7.692], [-9.569, 2.688, 7.698], [-3.877, 4.121, 7.657], [-7.72, 4.122, 7.704], [-15.376, 4.05, 7.726], [-4.072, 0.18, 9.525], [-11.456, 5.377, 9.567], [-9.522, 1.329, 9.626], [-5.96, 1.512, 9.622], [-13.39, 1.365, 9.648], [-1.938, 1.284, 9.613], [-7.72, 5.267, 9.783], [-14.962, 5.098, 9.88], [-2.015, 4.011, 9.922], [-11.399, 2.496, 11.221], [-4.229, 3.809, 11.206], [-8.835, 3.611, 11.288], [-13.943, 3.559, 11.331], [-0.99, 2.285, 11.809], [-6.395, 2.185, 11.866], [-11.439, 5.293, 11.952], [-6.389, 5.204, 11.923], [-0.998, 5.353, 11.944], [-3.705, 1.048, 12.327], [-8.874, 0.977, 12.584], [-13.974, 1.01, 12.597], [-2.467, 3.769, 13.216], [-10.158, 3.734, 13.473], [-12.672, 3.745, 13.501], [-5.075, 3.704, 13.466], [-7.599, 3.688, 13.522], [-15.269, 3.753, 13.544], [-11.42, 1.043, 14.448], [-1.203, 1.064, 14.428], [-6.286, 0.984, 14.456], [-3.732, 2.377, 15.309], [-3.729, 5.103, 15.319], [-8.881, 5.08, 15.417], [-8.869, 2.335, 15.426], [-13.996, 5.11, 15.415], [-14.0, 2.36, 15.417], [-1.207, 3.754, 16.283], [-11.43, 3.732, 16.35], [-6.29, 3.72, 16.331], [-15.314, 1.018, 17.274], [-10.144, 1.005, 17.295], [-5.015, 1.006, 17.269], [-12.722, 1.011, 17.285], [-7.562, 0.996, 17.291], [-2.483, 1.021, 17.234], [-14.018, 3.734, 18.237], [-8.856, 3.725, 18.255], [-3.743, 3.736, 18.226], [-11.439, 2.365, 19.179], [-6.29, 2.37, 19.191], [-1.2, 2.369, 19.163], [-11.435, 5.084, 19.18], [-6.29, 5.086, 19.193], [-1.2, 5.09, 19.164], [-14.017, 1.005, 20.108], [-8.856, 1.012, 20.125], [-3.746, 1.015, 20.133], [-12.727, 3.723, 21.064], [-7.558, 3.734, 21.082], [-2.471, 3.726, 21.085], [-10.15, 3.729, 21.074], [-5.005, 3.739, 21.121], [-15.31, 3.716, 21.068], [-11.444, 1.01, 22.011], [-6.284, 1.03, 22.073], [-1.198, 1.0, 22.027]]}, "structure_relaxed_in_r2scan": {"lattice_angstrom": [[0.0, 5.44, 0.0], [-15.386, 0.0, 0.0], [0.235, 2.77, 38.419]], "species": ["Mo", "Mo", "Mo", "Mo", "Mo", "Mo", "Hf", "Hf", "Hf", "Mo", "Mo", "Mo", "Mo", "Mo", "Mo", "Hf", "Hf", "Hf", "Si", "Si", "Si", "Si", "Si", "Si", "Si", "Si", "Hf", "Hf", "Si", "Si", "Si", "Si", "Si", "Si", "Si", "Si", "Si", "Si", "Si", "Si", "Si", "Si", "Si", "Si", "Si", "Si", "Si", "Si", "Si", "Si", "Si", "Si", "Si", "Si", "Si", "Si", "Si", "Si", "Si", "Si", "Si", "Si", "Si", "Si", "Si", "Si", "Si", "Si", "Si", "Si", "Si", "Si", "Si", "Si", "Si", "Si", "Si", "Si", "Si", "Si", "Si", "Si", "Si", "Si", "Si", "Si", "Si", "Si", "Si", "Si", "Si", "Si", "Si", "Si", "Si", "Si", "Si", "Si", "Si", "Si", "Si", "Si", "Si", "Si", "Si", "Si", "Si", "Si", "Si", "Si", "Si", "Si", "Si", "Si", "Si", "Si", "Hf", "Hf", "Si", "Si", "Si", "Si", "Si", "Si", "Si", "Si", "Hf", "Hf", "Hf", "Mo", "Mo", "Mo", "Mo", "Mo", "Mo", "Hf", "Hf", "Hf", "Mo", "Mo", "Mo", "Mo", "Mo", "Mo", "Hf", "Hf", "Hf", "Mo", "Mo", "Mo", "Mo", "Mo", "Mo", "Hf", "Hf", "Hf", "Mo", "Mo", "Mo", "Mo", "Mo", "Mo", "Hf", "Hf", "Hf", "Mo", "Mo", "Mo", "Mo", "Mo", "Mo", "Hf", "Hf", "Hf"], "cartesian_positions_angstrom": [[-9.092, 2.272, -15.438], [-9.083, 5.002, -15.423], [-14.224, 2.246, -15.438], [-14.225, 4.972, -15.431], [-3.976, 5.019, -15.361], [-3.966, 2.306, -15.35], [-6.48, 0.997, -14.447], [-1.419, 0.9, -14.482], [-11.661, 0.936, -14.472], [-7.813, 3.679, -13.528], [-0.118, 3.587, -13.507], [-2.661, 3.606, -13.472], [-10.41, 3.647, -13.527], [-12.934, 3.622, -13.494], [-5.246, 3.714, -13.265], [-9.066, 0.956, -12.608], [-14.242, 0.877, -12.616], [-4.026, 0.929, -12.319], [-6.689, 5.304, -11.92], [-1.336, 5.135, -11.932], [-11.648, 5.16, -11.95], [-6.633, 2.224, -11.793], [-1.368, 2.101, -11.87], [-9.237, 3.479, -11.307], [-14.202, 3.48, -11.252], [-3.42, 3.727, -11.162], [-11.681, 2.3, -11.332], [-5.648, 4.056, -9.885], [-8.165, 5.029, -9.925], [-15.345, 5.213, -9.816], [-5.697, 1.282, -9.674], [-1.652, 1.519, -9.585], [-13.657, 1.435, -9.647], [-9.627, 1.419, -9.678], [-11.645, 5.507, -9.602], [-3.53, 0.169, -9.523], [-7.685, 4.08, -7.737], [-15.351, 4.156, -7.678], [-3.794, 4.144, -7.652], [-13.51, 2.727, -7.682], [-9.582, 2.708, -7.712], [-1.874, 2.81, -7.653], [-5.714, 2.676, -7.643], [-11.547, 4.068, -7.714], [-13.45, 1.368, -5.764], [-9.623, 1.355, -5.78], [-5.773, 1.338, -5.738], [-1.909, 1.392, -5.773], [-11.542, -0.013, -5.78], [-7.696, -0.006, -5.805], [-3.832, 0.037, -5.743], [0.009, 0.039, -5.755], [-11.539, 4.08, -3.846], [-7.693, 4.08, -3.846], [-3.846, 4.08, -3.846], [0.0, 4.08, -3.846], [-9.616, 2.72, -3.846], [-5.77, 2.72, -3.846], [-1.923, 2.72, -3.846], [-13.462, 2.72, -3.846], [-9.616, 1.36, -1.923], [-5.77, 1.36, -1.923], [-1.923, 1.36, -1.923], [-13.462, 1.36, -1.923], [-7.693, 0.0, -1.923], [-3.846, 0.0, -1.923], [0.0, 0.0, -1.923], [-11.539, 0.0, -1.923], [-7.693, 4.08, 0.0], [-3.846, 4.08, 0.0], [0.0, 4.08, 0.0], [-11.539, 4.08, 0.0], [-5.77, 2.72, 0.0], [-1.923, 2.72, 0.0], [-13.462, 2.72, 0.0], [-9.616, 2.72, 0.0], [-5.77, 1.36, 1.923], [-1.923, 1.36, 1.923], [-13.462, 1.36, 1.923], [-9.616, 1.36, 1.923], [-3.846, 0.0, 1.923], [0.0, 0.0, 1.923], [-11.539, 0.0, 1.923], [-7.693, 0.0, 1.923], [-3.846, 4.08, 3.846], [0.0, 4.08, 3.846], [-11.539, 4.08, 3.846], [-7.693, 4.08, 3.846], [-1.923, 2.72, 3.846], [-13.462, 2.72, 3.846], [-9.616, 2.72, 3.846], [-5.77, 2.72, 3.846], [-1.918, 1.338, 5.737], [-13.455, 1.355, 5.779], [-9.628, 1.369, 5.763], [-5.783, 1.392, 5.772], [0.004, -0.005, 5.803], [-11.536, -0.012, 5.779], [-7.701, 0.04, 5.754], [-3.86, 0.038, 5.74], [-5.817, 2.812, 7.65], [-1.978, 2.678, 7.642], [-11.531, 4.066, 7.711], [-13.496, 2.708, 7.71], [-9.567, 2.728, 7.68], [-3.897, 4.144, 7.647], [-7.726, 4.158, 7.676], [-15.392, 4.081, 7.734], [-4.164, 0.171, 9.512], [-11.432, 5.508, 9.597], [-9.424, 1.434, 9.643], [-6.039, 1.524, 9.585], [-13.448, 1.422, 9.676], [-1.998, 1.289, 9.672], [-7.731, 5.22, 9.81], [-14.912, 5.034, 9.918], [-2.044, 4.065, 9.881], [-11.393, 2.326, 11.322], [-4.273, 3.744, 11.159], [-8.872, 3.502, 11.25], [-13.839, 3.494, 11.304], [-1.053, 2.248, 11.784], [-6.328, 2.129, 11.865], [-11.43, 5.185, 11.945], [-6.357, 5.163, 11.93], [-1.004, 5.328, 11.91], [-3.667, 0.956, 12.302], [-8.837, 0.904, 12.612], [-14.011, 0.978, 12.601], [-2.445, 3.741, 13.255], [-10.144, 3.649, 13.488], [-12.667, 3.672, 13.522], [-5.033, 3.635, 13.468], [-7.575, 3.616, 13.505], [-15.264, 3.707, 13.523], [-11.418, 0.966, 14.465], [-1.215, 1.028, 14.438], [-6.273, 0.933, 14.476], [-3.728, 2.34, 15.343], [-3.718, 5.054, 15.354], [-8.855, 5.008, 15.426], [-8.856, 2.282, 15.434], [-13.998, 5.037, 15.416], [-13.989, 2.305, 15.431], [-1.194, 3.71, 16.284], [-11.42, 3.674, 16.356], [-6.268, 3.671, 16.33], [-15.298, 0.97, 17.289], [-10.145, 0.949, 17.31], [-5.015, 0.963, 17.297], [-12.707, 0.957, 17.306], [-7.552, 0.95, 17.301], [-2.46, 0.981, 17.255], [-14.007, 3.686, 18.252], [-8.841, 3.678, 18.263], [-3.728, 3.693, 18.244], [-11.421, 2.322, 19.207], [-6.277, 2.33, 19.22], [-1.185, 2.327, 19.19], [-11.425, 5.042, 19.206], [-6.275, 5.047, 19.222], [-1.183, 5.05, 19.192], [-14.006, 0.962, 20.15], [-8.84, 0.971, 20.16], [-3.732, 0.977, 20.168], [-12.701, 3.676, 21.103], [-7.548, 3.698, 21.123], [-2.445, 3.69, 21.114], [-10.14, 3.685, 21.106], [-5.0, 3.708, 21.156], [-15.294, 3.676, 21.112], [-11.427, 0.965, 22.057], [-6.266, 1.002, 22.127], [-1.191, 0.961, 22.083]]}}, {"contact_face": "(100)", "contact_strains_percent": [1.9, -3.9], "area_angstrom2": 83.7, "formula": "Hf22Mo37Si104", "electron_barrier_eV": 0.47, "hole_barrier_eV": 0.65, "interface_energy_J_per_m2": 0.2, "rough_electron_barriers_at_the_semiconductors_upper_and_lower_faces_from_the_field_in_its_middle_eV": [0.36, 0.58], "depth_of_the_deepest_atom_whose_bonding_differs_from_the_bulks_angstrom": 4.0, "k_mesh": [4, 4, 1], "largest_force_eV_per_angstrom": 0.08, "relaxation_settled": true, "thickest_mixed_layer_angstrom": 1.4, "contact_atoms": 59, "contact_atoms_over_3.6_angstrom_from_the_semiconductors": 33, "structure_from_the_learned_potential": {"lattice_angstrom": [[-7.693, 0.0, 0.0], [-3.846, -10.879, 0.0], [-2.096, 4.615, 36.437]], "species": ["Mo", "Mo", "Mo", "Mo", "Mo", "Mo", "Hf", "Hf", "Hf", "Mo", "Mo", "Mo", "Mo", "Mo", "Mo", "Hf", "Hf", "Hf", "Si", "Si", "Si", "Si", "Si", "Si", "Si", "Si", "Mo", "Si", "Si", "Si", "Si", "Si", "Si", "Si", "Si", "Si", "Si", "Si", "Si", "Si", "Si", "Si", "Si", "Si", "Si", "Si", "Si", "Si", "Si", "Si", "Si", "Si", "Si", "Si", "Si", "Si", "Si", "Si", "Si", "Si", "Si", "Si", "Si", "Si", "Si", "Si", "Si", "Si", "Si", "Si", "Si", "Si", "Si", "Si", "Si", "Si", "Si", "Si", "Si", "Si", "Si", "Si", "Si", "Si", "Si", "Si", "Si", "Si", "Si", "Si", "Si", "Si", "Si", "Si", "Si", "Si", "Si", "Si", "Si", "Si", "Si", "Si", "Si", "Si", "Si", "Si", "Si", "Si", "Si", "Si", "Si", "Si", "Si", "Si", "Si", "Hf", "Si", "Si", "Si", "Si", "Si", "Si", "Si", "Si", "Hf", "Hf", "Hf", "Mo", "Mo", "Mo", "Mo", "Mo", "Mo", "Hf", "Hf", "Hf", "Mo", "Mo", "Mo", "Mo", "Mo", "Mo", "Hf", "Hf", "Hf", "Mo", "Mo", "Mo", "Mo", "Mo", "Mo", "Hf", "Hf", "Hf", "Mo", "Mo", "Mo", "Mo", "Mo", "Mo", "Hf", "Hf", "Hf"], "cartesian_positions_angstrom": [[-5.658, -9.726, -15.288], [-7.592, -7.87, -15.302], [-5.676, -2.425, -15.229], [-7.594, -0.63, -15.231], [-3.752, -4.206, -15.248], [-9.49, -6.026, -15.268], [-10.454, -8.755, -14.378], [-2.789, -1.544, -14.268], [-6.611, -5.139, -14.32], [-5.586, -7.854, -13.536], [-3.759, -6.013, -13.39], [-5.657, -0.601, -13.285], [-7.619, -9.696, -13.323], [-7.672, -2.456, -13.283], [-1.839, -4.274, -13.226], [-4.739, -3.333, -12.333], [-4.705, -10.544, -12.35], [-8.495, -6.931, -12.441], [-3.722, -7.917, -11.799], [-9.617, -9.503, -11.769], [-5.665, -6.073, -11.677], [-1.888, -2.279, -11.62], [-3.685, -0.716, -11.653], [-7.402, -4.409, -11.688], [-6.55, -8.525, -11.347], [-6.651, -1.607, -11.18], [-3.434, -5.724, -10.484], [-2.387, -3.557, -9.695], [-8.513, -5.367, -9.794], [-4.929, -3.902, -9.677], [-9.591, -7.568, -10.146], [-11.492, -11.08, -9.542], [-5.738, -9.61, -9.476], [-7.609, -10.964, -9.386], [-9.59, -9.781, -9.297], [-3.817, -6.644, -7.99], [-7.726, -6.694, -7.831], [-5.709, -2.84, -7.689], [-7.681, -1.502, -7.626], [-1.968, -2.718, -7.567], [-5.717, -8.029, -7.754], [-3.867, -1.402, -7.503], [-9.649, -8.086, -7.596], [-9.618, -9.522, -5.73], [-5.749, -9.449, -5.819], [-5.752, -4.131, -5.749], [-1.938, -4.142, -5.733], [-7.691, -5.459, -5.794], [-3.847, -5.5, -5.85], [-3.832, 0.068, -5.708], [0.0, -0.005, -5.784], [-7.693, -6.8, -3.846], [-3.846, -6.8, -3.846], [-3.846, -1.36, -3.846], [-7.693, -1.36, -3.846], [-5.77, -2.72, -3.846], [-1.923, -2.72, -3.846], [-5.77, -8.159, -3.846], [-9.616, -8.159, -3.846], [-5.77, -4.08, -1.923], [-1.923, -4.08, -1.923], [-5.77, -9.519, -1.923], [-9.616, -9.519, -1.923], [-3.846, 0.0, -1.923], [0.0, 0.0, -1.923], [-3.846, -5.44, -1.923], [-7.693, -5.44, -1.923], [-3.846, -1.36, 0.0], [-7.693, -1.36, 0.0], [-3.846, -6.8, 0.0], [-7.693, -6.8, 0.0], [-5.77, -8.159, 0.0], [-9.616, -8.159, 0.0], [-1.923, -2.72, 0.0], [-5.77, -2.72, 0.0], [-5.77, -9.519, 1.923], [-9.616, -9.519, 1.923], [-1.923, -4.08, 1.923], [-5.77, -4.08, 1.923], [-3.846, -5.44, 1.923], [-7.693, -5.44, 1.923], [0.0, 0.0, 1.923], [-3.846, 0.0, 1.923], [-3.846, -6.8, 3.846], [-7.693, -6.8, 3.846], [-7.693, -1.36, 3.846], [-3.846, -1.36, 3.846], [-1.923, -2.72, 3.846], [-5.77, -2.72, 3.846], [-9.616, -8.159, 3.846], [-5.77, -8.159, 3.846], [-1.931, -4.048, 5.768], [-5.768, -4.022, 5.81], [-9.627, -9.568, 5.744], [-5.766, -9.584, 5.741], [0.002, -0.066, 5.814], [-3.854, -0.05, 5.805], [-7.688, -5.378, 5.73], [-3.862, -5.389, 5.754], [-9.642, -8.093, 7.551], [-7.697, -6.832, 7.541], [-5.794, -8.145, 7.571], [-3.876, -6.794, 7.619], [-1.915, -2.761, 7.745], [-7.688, -1.393, 7.812], [-3.819, -1.365, 7.803], [-5.766, -2.758, 7.842], [-1.977, -4.405, 9.462], [-9.62, -9.335, 9.482], [-11.517, -10.674, 9.544], [-7.7, -10.656, 9.594], [-7.74, -5.754, 9.584], [-5.698, -9.287, 9.598], [-5.859, -4.32, 9.689], [-3.97, -5.781, 9.754], [-3.818, -3.227, 11.296], [-4.904, -7.682, 11.252], [-8.768, -3.695, 11.5], [-4.805, -0.735, 11.506], [-9.584, -8.545, 11.732], [-7.879, -6.849, 11.738], [-3.986, -10.728, 11.89], [-1.89, -1.422, 12.036], [-5.659, -4.816, 12.134], [-6.785, -9.608, 12.491], [-2.996, -5.959, 12.592], [-6.757, -2.33, 12.711], [-3.88, -8.686, 13.371], [-5.918, -6.895, 13.43], [-9.677, -10.45, 13.473], [-7.772, -5.049, 13.512], [-3.832, -1.436, 13.69], [-2.054, -3.26, 13.741], [-8.722, -7.776, 14.446], [-1.003, -0.504, 14.542], [-4.85, -4.149, 14.603], [-5.829, -8.676, 15.404], [-3.93, -6.902, 15.424], [-7.745, -10.457, 15.454], [-5.831, -1.417, 15.499], [-2.004, -5.114, 15.497], [-7.738, -3.243, 15.521], [-10.644, -9.57, 16.392], [-6.797, -5.99, 16.404], [-2.938, -2.333, 16.484], [-7.75, -1.412, 17.372], [-7.765, -8.686, 17.341], [-3.917, -5.094, 17.38], [-5.831, -10.475, 17.361], [-9.675, -6.898, 17.348], [-5.826, -3.259, 17.388], [-4.88, -7.79, 18.322], [-8.712, -4.172, 18.328], [-4.868, -0.502, 18.333], [-1.976, -1.418, 19.278], [-9.682, -8.689, 19.288], [-5.828, -5.086, 19.27], [-3.919, -10.482, 19.277], [-7.768, -6.896, 19.296], [-3.906, -3.253, 19.279], [-6.801, -9.586, 20.253], [-2.957, -5.995, 20.227], [-6.779, -2.325, 20.188]]}, "structure_relaxed_in_r2scan": {"lattice_angstrom": [[-7.693, 0.0, 0.0], [-3.846, -10.879, 0.0], [-2.102, 4.581, 36.521]], "species": ["Mo", "Mo", "Mo", "Mo", "Mo", "Mo", "Hf", "Hf", "Hf", "Mo", "Mo", "Mo", "Mo", "Mo", "Mo", "Hf", "Hf", "Hf", "Si", "Si", "Si", "Si", "Si", "Si", "Si", "Si", "Mo", "Si", "Si", "Si", "Si", "Si", "Si", "Si", "Si", "Si", "Si", "Si", "Si", "Si", "Si", "Si", "Si", "Si", "Si", "Si", "Si", "Si", "Si", "Si", "Si", "Si", "Si", "Si", "Si", "Si", "Si", "Si", "Si", "Si", "Si", "Si", "Si", "Si", "Si", "Si", "Si", "Si", "Si", "Si", "Si", "Si", "Si", "Si", "Si", "Si", "Si", "Si", "Si", "Si", "Si", "Si", "Si", "Si", "Si", "Si", "Si", "Si", "Si", "Si", "Si", "Si", "Si", "Si", "Si", "Si", "Si", "Si", "Si", "Si", "Si", "Si", "Si", "Si", "Si", "Si", "Si", "Si", "Si", "Si", "Si", "Si", "Si", "Si", "Si", "Hf", "Si", "Si", "Si", "Si", "Si", "Si", "Si", "Si", "Hf", "Hf", "Hf", "Mo", "Mo", "Mo", "Mo", "Mo", "Mo", "Hf", "Hf", "Hf", "Mo", "Mo", "Mo", "Mo", "Mo", "Mo", "Hf", "Hf", "Hf", "Mo", "Mo", "Mo", "Mo", "Mo", "Mo", "Hf", "Hf", "Hf", "Mo", "Mo", "Mo", "Mo", "Mo", "Mo", "Hf", "Hf", "Hf"], "cartesian_positions_angstrom": [[-5.651, -9.706, -15.342], [-7.578, -7.852, -15.361], [-5.673, -2.415, -15.257], [-7.578, -0.632, -15.27], [-3.728, -4.192, -15.288], [-9.493, -6.003, -15.302], [-10.45, -8.739, -14.445], [-2.774, -1.537, -14.292], [-6.59, -5.13, -14.329], [-5.588, -7.863, -13.574], [-3.751, -5.978, -13.43], [-5.668, -0.583, -13.329], [-7.595, -9.656, -13.374], [-7.678, -2.468, -13.284], [-1.833, -4.268, -13.256], [-4.762, -3.308, -12.319], [-4.673, -10.506, -12.376], [-8.493, -6.914, -12.479], [-3.716, -7.889, -11.855], [-9.644, -9.458, -11.847], [-5.642, -6.093, -11.722], [-1.911, -2.26, -11.651], [-3.672, -0.662, -11.701], [-7.37, -4.408, -11.678], [-6.53, -8.497, -11.349], [-6.651, -1.551, -11.182], [-3.458, -5.742, -10.457], [-2.398, -3.558, -9.751], [-8.536, -5.4, -9.848], [-5.001, -3.974, -9.67], [-9.593, -7.606, -10.222], [-11.486, -11.046, -9.531], [-5.736, -9.591, -9.467], [-7.608, -10.958, -9.423], [-9.582, -9.748, -9.269], [-3.802, -6.647, -7.998], [-7.734, -6.69, -7.847], [-5.729, -2.838, -7.698], [-7.703, -1.502, -7.636], [-1.989, -2.735, -7.602], [-5.714, -8.015, -7.734], [-3.879, -1.397, -7.527], [-9.646, -8.085, -7.543], [-9.625, -9.535, -5.711], [-5.756, -9.449, -5.815], [-5.749, -4.132, -5.751], [-1.945, -4.139, -5.739], [-7.692, -5.459, -5.804], [-3.845, -5.514, -5.857], [-3.835, 0.062, -5.716], [-0.012, -0.014, -5.785], [-7.693, -6.8, -3.846], [-3.846, -6.8, -3.846], [-3.846, -1.36, -3.846], [-7.693, -1.36, -3.846], [-5.77, -2.72, -3.846], [-1.923, -2.72, -3.846], [-5.77, -8.159, -3.846], [-9.616, -8.159, -3.846], [-5.77, -4.08, -1.923], [-1.923, -4.08, -1.923], [-5.77, -9.519, -1.923], [-9.616, -9.519, -1.923], [-3.846, 0.0, -1.923], [0.0, 0.0, -1.923], [-3.846, -5.44, -1.923], [-7.693, -5.44, -1.923], [-3.846, -1.36, 0.0], [-7.693, -1.36, 0.0], [-3.846, -6.8, 0.0], [-7.693, -6.8, 0.0], [-5.77, -8.159, 0.0], [-9.616, -8.159, 0.0], [-1.923, -2.72, 0.0], [-5.77, -2.72, 0.0], [-5.77, -9.519, 1.923], [-9.616, -9.519, 1.923], [-1.923, -4.08, 1.923], [-5.77, -4.08, 1.923], [-3.846, -5.44, 1.923], [-7.693, -5.44, 1.923], [0.0, 0.0, 1.923], [-3.846, 0.0, 1.923], [-3.846, -6.8, 3.846], [-7.693, -6.8, 3.846], [-7.693, -1.36, 3.846], [-3.846, -1.36, 3.846], [-1.923, -2.72, 3.846], [-5.77, -2.72, 3.846], [-9.616, -8.159, 3.846], [-5.77, -8.159, 3.846], [-1.933, -4.04, 5.765], [-5.771, -4.016, 5.802], [-9.634, -9.55, 5.762], [-5.761, -9.579, 5.734], [0.003, -0.062, 5.814], [-3.856, -0.04, 5.802], [-7.69, -5.371, 5.731], [-3.862, -5.379, 5.751], [-9.656, -8.063, 7.574], [-7.689, -6.812, 7.553], [-5.777, -8.114, 7.537], [-3.884, -6.728, 7.653], [-1.922, -2.759, 7.744], [-7.697, -1.379, 7.818], [-3.832, -1.356, 7.794], [-5.78, -2.745, 7.823], [-1.959, -4.406, 9.461], [-9.625, -9.325, 9.501], [-11.542, -10.66, 9.553], [-7.685, -10.639, 9.574], [-7.708, -5.761, 9.62], [-5.711, -9.253, 9.552], [-5.902, -4.203, 9.732], [-4.004, -5.741, 9.827], [-3.793, -3.303, 11.29], [-4.954, -7.688, 11.246], [-8.73, -3.636, 11.46], [-4.707, -0.772, 11.486], [-9.571, -8.567, 11.761], [-7.88, -6.872, 11.768], [-3.986, -10.77, 11.896], [-1.908, -1.448, 12.029], [-5.632, -4.861, 12.216], [-6.785, -9.632, 12.514], [-3.002, -6.008, 12.613], [-6.712, -2.377, 12.665], [-3.89, -8.72, 13.394], [-5.902, -6.938, 13.463], [-9.669, -10.496, 13.474], [-7.778, -5.063, 13.539], [-3.846, -1.474, 13.704], [-2.07, -3.326, 13.712], [-8.724, -7.817, 14.501], [-0.996, -0.552, 14.548], [-4.826, -4.171, 14.652], [-5.815, -8.714, 15.432], [-3.936, -6.938, 15.46], [-7.746, -10.497, 15.481], [-5.822, -1.438, 15.515], [-1.981, -5.145, 15.531], [-7.745, -3.275, 15.52], [-10.644, -9.597, 16.384], [-6.773, -6.029, 16.408], [-2.932, -2.362, 16.494], [-7.749, -1.438, 17.39], [-7.758, -8.709, 17.378], [-3.905, -5.112, 17.412], [-5.818, -10.512, 17.387], [-9.666, -6.926, 17.388], [-5.824, -3.281, 17.411], [-4.87, -7.824, 18.352], [-8.706, -4.194, 18.357], [-4.866, -0.52, 18.352], [-1.971, -1.432, 19.313], [-9.667, -8.707, 19.326], [-5.818, -5.099, 19.304], [-3.911, -10.51, 19.315], [-7.753, -6.926, 19.328], [-3.912, -3.27, 19.318], [-6.783, -9.615, 20.31], [-2.955, -6.024, 20.289], [-6.776, -2.337, 20.238]]}}, {"contact_face": "(110)", "contact_strains_percent": [1.9, 1.9], "area_angstrom2": 41.8, "formula": "Hf14Mo23Si50", "electron_barrier_eV": 0.51, "hole_barrier_eV": 0.61, "interface_energy_J_per_m2": 0.17, "rough_electron_barriers_at_the_semiconductors_upper_and_lower_faces_from_the_field_in_its_middle_eV": [0.3, 0.71], "depth_of_the_deepest_atom_whose_bonding_differs_from_the_bulks_angstrom": 4.0, "k_mesh": [6, 4, 1], "largest_force_eV_per_angstrom": 0.079, "relaxation_settled": true, "thickest_mixed_layer_angstrom": 3.5, "contact_atoms": 37, "contact_atoms_over_3.6_angstrom_from_the_semiconductors": 20, "structure_from_the_learned_potential": {"lattice_angstrom": [[0.0, 5.44, 0.0], [-7.693, 0.0, 0.0], [-1.618, -0.914, 38.434]], "species": ["Hf", "Mo", "Hf", "Mo", "Mo", "Mo", "Si", "Hf", "Hf", "Mo", "Si", "Si", "Si", "Si", "Si", "Mo", "Hf", "Si", "Si", "Si", "Si", "Si", "Si", "Si", "Si", "Si", "Si", "Si", "Si", "Si", "Si", "Si", "Si", "Si", "Si", "Si", "Si", "Si", "Si", "Si", "Si", "Si", "Si", "Si", "Si", "Si", "Si", "Si", "Si", "Si", "Si", "Si", "Si", "Si", "Si", "Hf", "Si", "Mo", "Si", "Si", "Si", "Si", "Si", "Mo", "Mo", "Hf", "Hf", "Mo", "Mo", "Hf", "Hf", "Mo", "Mo", "Mo", "Mo", "Mo", "Hf", "Hf", "Mo", "Mo", "Mo", "Mo", "Hf", "Hf", "Mo", "Mo", "Mo"], "cartesian_positions_angstrom": [[-2.075, 3.62, -15.715], [-4.971, 2.273, -15.702], [-0.154, 0.918, -15.683], [-4.977, 4.999, -15.679], [0.795, 3.636, -14.41], [-3.038, 0.912, -14.433], [-1.159, 4.957, -13.408], [-3.883, 3.64, -13.114], [-5.991, 0.977, -13.039], [-1.13, 2.268, -12.716], [-6.426, 3.849, -12.039], [-3.264, 0.91, -12.015], [-2.164, 3.952, -10.913], [-4.921, 2.268, -10.769], [-0.462, 0.38, -11.047], [-4.533, 4.879, -10.408], [0.101, 2.868, -9.892], [1.087, 5.832, -9.148], [-3.861, 1.186, -8.779], [-1.998, 2.632, -7.998], [-3.845, 4.169, -7.874], [-5.665, 2.551, -7.699], [0.184, 4.192, -7.634], [-5.767, 1.325, -5.713], [-1.935, 1.437, -5.864], [-3.829, -0.006, -5.821], [-0.032, 0.032, -5.714], [-3.846, 4.08, -3.846], [0.0, 4.08, -3.846], [-1.923, 2.72, -3.846], [-5.77, 2.72, -3.846], [-1.923, 1.36, -1.923], [-5.77, 1.36, -1.923], [0.0, 0.0, -1.923], [-3.846, 0.0, -1.923], [0.0, 4.08, 0.0], [-3.846, 4.08, 0.0], [-5.77, 2.72, 0.0], [-1.923, 2.72, 0.0], [-5.77, 1.36, 1.923], [-1.923, 1.36, 1.923], [-3.846, 0.0, 1.923], [0.0, 0.0, 1.923], [-3.846, 4.08, 3.846], [0.0, 4.08, 3.846], [-1.923, 2.72, 3.846], [-5.77, 2.72, 3.846], [-1.928, 1.416, 5.866], [-5.79, 1.287, 5.727], [-0.039, -0.002, 5.758], [-3.814, 0.022, 5.726], [-3.795, 3.992, 7.505], [-5.663, 2.58, 7.676], [-7.551, 3.99, 7.594], [-1.729, 2.612, 7.96], [-5.626, 5.397, 9.072], [-7.72, 1.569, 9.442], [-2.876, 4.092, 9.819], [-3.006, 1.355, 9.904], [-5.209, 2.737, 10.144], [-8.065, 4.711, 9.962], [-1.15, 2.755, 11.229], [-4.372, 5.358, 11.388], [-6.599, 1.362, 11.907], [-6.587, 4.07, 12.014], [-1.782, 5.464, 12.302], [-3.66, 2.708, 12.412], [-0.774, 2.717, 13.615], [-4.7, 5.444, 13.719], [-7.534, 5.438, 14.829], [-5.649, 2.717, 14.849], [-2.721, 1.362, 14.938], [-2.717, 4.076, 14.935], [-4.669, 5.439, 16.231], [-0.802, 2.717, 16.209], [-6.595, 4.076, 17.48], [-3.706, 2.721, 17.528], [-1.768, 5.44, 17.523], [-6.592, 1.357, 17.484], [-0.814, 2.718, 18.817], [-4.666, 5.438, 18.812], [-2.737, 1.357, 20.14], [-7.543, 5.439, 20.111], [-5.629, 2.723, 20.107], [-2.734, 4.075, 20.141], [-4.664, 5.438, 21.41], [-0.815, 2.717, 21.429]]}, "structure_relaxed_in_r2scan": {"lattice_angstrom": [[0.0, 5.44, 0.0], [-7.693, 0.0, 0.0], [-1.596, -0.944, 38.479]], "species": ["Hf", "Mo", "Hf", "Mo", "Mo", "Mo", "Si", "Hf", "Hf", "Mo", "Si", "Si", "Si", "Si", "Si", "Mo", "Hf", "Si", "Si", "Si", "Si", "Si", "Si", "Si", "Si", "Si", "Si", "Si", "Si", "Si", "Si", "Si", "Si", "Si", "Si", "Si", "Si", "Si", "Si", "Si", "Si", "Si", "Si", "Si", "Si", "Si", "Si", "Si", "Si", "Si", "Si", "Si", "Si", "Si", "Si", "Hf", "Si", "Mo", "Si", "Si", "Si", "Si", "Si", "Mo", "Mo", "Hf", "Hf", "Mo", "Mo", "Hf", "Hf", "Mo", "Mo", "Mo", "Mo", "Mo", "Hf", "Hf", "Mo", "Mo", "Mo", "Mo", "Hf", "Hf", "Mo", "Mo", "Mo"], "cartesian_positions_angstrom": [[-2.086, 3.637, -15.71], [-4.988, 2.298, -15.652], [-0.182, 0.94, -15.668], [-5.003, 5.011, -15.674], [0.76, 3.655, -14.368], [-3.078, 0.933, -14.44], [-1.202, 4.998, -13.433], [-3.905, 3.647, -13.091], [-5.99, 1.01, -13.016], [-1.1, 2.325, -12.709], [-6.472, 3.99, -11.968], [-3.254, 0.905, -12.014], [-2.103, 4.008, -10.938], [-4.951, 2.276, -10.745], [-0.41, 0.394, -11.129], [-4.45, 4.873, -10.368], [0.111, 2.798, -9.901], [1.097, 5.752, -9.185], [-3.776, 1.218, -8.832], [-2.004, 2.693, -7.89], [-3.879, 4.198, -7.868], [-5.667, 2.507, -7.75], [0.137, 4.126, -7.632], [-5.779, 1.332, -5.728], [-1.946, 1.427, -5.838], [-3.845, -0.002, -5.81], [-0.037, 0.019, -5.72], [-3.846, 4.08, -3.846], [0.0, 4.08, -3.846], [-1.923, 2.72, -3.846], [-5.77, 2.72, -3.846], [-1.923, 1.36, -1.923], [-5.77, 1.36, -1.923], [0.0, 0.0, -1.923], [-3.846, 0.0, -1.923], [0.0, 4.08, 0.0], [-3.846, 4.08, 0.0], [-5.77, 2.72, 0.0], [-1.923, 2.72, 0.0], [-5.77, 1.36, 1.923], [-1.923, 1.36, 1.923], [-3.846, 0.0, 1.923], [0.0, 0.0, 1.923], [-3.846, 4.08, 3.846], [0.0, 4.08, 3.846], [-1.923, 2.72, 3.846], [-5.77, 2.72, 3.846], [-1.933, 1.392, 5.832], [-5.801, 1.319, 5.744], [-0.032, -0.016, 5.79], [-3.834, 0.034, 5.71], [-3.809, 4.035, 7.498], [-5.653, 2.591, 7.746], [-7.619, 3.948, 7.64], [-1.841, 2.618, 7.888], [-5.702, 5.282, 9.083], [-7.718, 1.521, 9.574], [-2.872, 4.144, 9.821], [-2.807, 1.338, 9.847], [-5.142, 2.676, 10.17], [-8.066, 4.655, 10.024], [-1.177, 2.727, 11.268], [-4.382, 5.312, 11.351], [-6.546, 1.329, 11.956], [-6.572, 3.989, 12.056], [-1.777, 5.438, 12.348], [-3.627, 2.66, 12.443], [-0.76, 2.691, 13.645], [-4.689, 5.38, 13.709], [-7.517, 5.408, 14.884], [-5.639, 2.685, 14.908], [-2.713, 1.333, 14.955], [-2.717, 4.06, 14.946], [-4.658, 5.413, 16.275], [-0.787, 2.699, 16.255], [-6.576, 4.062, 17.563], [-3.683, 2.705, 17.56], [-1.763, 5.418, 17.554], [-6.578, 1.341, 17.56], [-0.804, 2.704, 18.866], [-4.657, 5.427, 18.867], [-2.725, 1.346, 20.181], [-7.536, 5.431, 20.18], [-5.626, 2.705, 20.173], [-2.729, 4.065, 20.173], [-4.654, 5.422, 21.467], [-0.81, 2.715, 21.489]]}}], "notes_on_the_results": {"notes": ["the chemical potentials given are in the middle of the range that the two crystals allow; the search could add or remove atoms at those, as if from a reservoir, and the interface energy includes what that gained; had the two crystals been their only source, with pure elements left over, the same cells would give about 0.3 J/m², or less if those elements reacted in turn", "in 2 of its 3 cells the two crystals have mixed, so the interface isn't abrupt: the barrier there is that of the mixed layer found, and not of the contact's own crystal and face, and the interface energy includes the heat of that reaction, as far as this thin cell and short search let it go"]}, "run_times": ["structure search with the learned potential PET-MAD, 3 runs (87 to 174 atoms): 478 to 879 s each on 16 vCPUs (AMD EPYC).", "r²SCAN relaxation in our DFT code, 3 runs (87 to 174 atoms): 316 to 697 s each on 16 vCPUs (Intel Xeon).", "r²SCAN single point in our DFT code (174 atoms): 1,557 s on 16 vCPUs (AMD EPYC).", "r²SCAN single point in our DFT code, 2 runs (87 to 163 atoms): 228 to 428 s each on 16 vCPUs (AMD EPYC, Intel Xeon)."]}